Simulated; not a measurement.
{"step": "RhCl(CO)2* → RhCl(CO)* + CO*", "covered_by": "CH3CH(CH2)CH3*, 3 in the cell, or 3.0 a nm²", "abbreviations": {"CH3CH(CH2)CH3": "isobutyl, C4H9"}, "face": "RhAl(110)", "about": "Part of a network of reactions for the thermal atomic layer deposition of RhAl on itself. The slab was cut from the crystal at rev-vdW-DF2's lattice (a = 2.990 Å), and is 6.4 Å thick, with its lowest 50% of atoms held and Al and Rh outermost. In rev-vdW-DF2 it had the lowest surface energy of 8 endings of 5 low-index faces that aren't polar, each in its smallest cell, at chemical potentials midway between those of the film's equilibria with its two neighbouring solids. In rev-vdW-DF2's tests of this slab with Cl, CO and an adatom, a finer k-mesh than the energies' moved an energy of adsorption by up to 0.04 eV (2.3%), a wider cell (where the site was the same) by 0.009 eV (0.5%), and more held layers by 0.06 eV (3.7%), where the percentages are of those energies' mean size.", "method": "Plane-wave PAW DFT in our DFT code. rev-vdW-DF2 made the structures and vibrations, from starts that learned potentials proposed, and r²SCAN+rVV10, optB88-vdW and RPBE are single points on those structures. optB88-vdW is close kin to rev-vdW-DF2, so their agreement shows little. RPBE has no dispersion, so it binds large fragments too weakly, to the slab and to each other. A star marks what is adsorbed. Energies are electronic, with no zero-point energy unless they say so. PET-MAD ran with D3 dispersion. The slab is Al32Rh32, with its lowest 32 atoms held, in a cell of 1.01 nm² by 25 Å, with a dipole correction. Its k-mesh is 2×2 shifted for structures and 3×3 for energies, which are extrapolated from a Gaussian smearing of 0.2 eV. Each energy had a search for lower electronic states. rev-vdW-DF2's also tested for a magnet, and the other methods have spin only where it found one. In a bond or a structure the slab's atoms are marked (s) and the layer's (l), and z is from the slab's highest atom under the layer alone. Atoms count as bonded within 1.22 times the sum of their covalent radii plus 0.1 Å, and hollows of different stacking aren't told apart. Wavenumbers are with the slab held still, so by the reduced mass the stretch of a bond to one of its atoms is too low, by up to about half where that atom is much the lighter. The layer is held still too, so the stretch of a heavy atom's bond to one of its light atoms can be several times too low. The layer's copies are spectators, and whatever the equation names is added to them. Every structure has that same count, which stay whole on the slab but are arranged anew, and its energy is taken against the layer alone, as its own search arranged it, which needn't be the lowest way. What is added can squeeze the spectators into the rest of a small cell, which can cost more than on a wide face at this coverage. Only a metal atom that is added, bare or in a complex, may bond to spectators, and not if one of its ligands is their like. Any other bond to one counts as another species, and so as another step. Whether such a layer would form, or last at a process's temperature, isn't tested here. Each reactant and product is at its lowest found, in a cell of its own with the whole layer. But RhCl(CO)2* was sought by landing the free molecule, so a lower form may lie behind a barrier. A path may pass through such a form, and the values still count from the given one.", "the_layer_alone_in_rev-vdW-DF2": {"copies_by_their_bonds": {"C to 1 Rh": 3}}, "search": "The learned potential PET-MAD began 18 scans and 40 guesses with the bonds half made, tried tops in 64 further arrangements of the spectators, and refined the lowest. DFT tried 3 of its lowest paths, and a lower one may exist. Moves between sites, of the spectators too, are taken to be faster than the step.", "known_errors": ["Against 15 barriers of small molecules on Ru, Rh, Ir and NiAl, derived from measurements (three are those of functionals that match molecular beams, one of them RPBE), the mean absolute error was 0.41 eV (46% of the mean size) in rev-vdW-DF2, 0.50 (55%) in r²SCAN+rVV10, 0.35 (39%) in optB88-vdW and 0.16 (18%) in RPBE. On average rev-vdW-DF2 put the 7 from the gas 0.56 eV (77%) too low, the 5 splittings on the surface 0.29 eV (31%) too low and the 3 recombinations 0.28 eV (22%) too high. In rev-vdW-DF2, 29 differences between them of over 0.2 eV (0.87 on average) were 58% off, and 86% had the right sign. So rev-vdW-DF2 missed our pass mark (0.2 eV and 25%, with differences under 50% off and 85% right in sign). RPBE met it. Trends between faces are barely tested. No measured case had a halogen, a precursor or a large ligand, or was on Mo or a silicide.", "In all 26 whole reactions that were checked against tabulated enthalpies (of metal halides, carbonyls and RuO₄), all four methods put the way from the gaseous precursor to the film too far uphill, by a mean 1.6 to 1.9 eV a molecule (47% to 57% of the mean size). Their spread doesn't show this error, and how it's shared among the steps is unknown.", "That check is of clean faces. Among spectators only two values were checked, water's binding among O on Ru and CO's barrier to burning among O on Rh (with 0.44 of a layer, against the measured 0.5), and the mean absolute error was 0.18 eV (20% of the mean size) in rev-vdW-DF2, 0.33 (37%) in r²SCAN+rVV10, 0.18 (21%) in optB88-vdW and 0.27 (30%) in RPBE. These are too few for a pass.", "A lower arrangement may exist. A fragment that is no step's reactant has seldom had such a start.", "Of 161 random states and tops on covered faces, a search twice as long from another seed found one lower by over 0.1 eV for 29 (18%), by 1.12 eV at most, and only a higher one for 25. It found one for 1 of the 2 that had none.", "In 14 random cases with no spin in the narrower cells, VASP's r²SCAN+rVV10 gave the saddles' heights over their two ends within 0.008 eV of this program's on average (1.0% of their mean size), and 0.04 eV at worst."], "outcome": "The top is a saddle that was converged on DFT's forces, with a negative curvature along its mode. DFT relaxations from its two sides gave the structures before and after it. Those could stop at 0.05 eV/Å, so either may be a shelf and no true minimum.", "top_above_the_reactants_eV": {"covered": {"rev-vdW-DF2": 0.35, "r²SCAN+rVV10": 0.43, "optB88-vdW": 0.31, "RPBE": 0.3, "range": "0.13 eV, 37% of their mean size (0.12 eV without RPBE)"}, "clean": {"rev-vdW-DF2": 0.19, "r²SCAN+rVV10": 0.21, "optB88-vdW": 0.18, "RPBE": 0.19}}, "top_above_the_free_molecule_eV": {"covered": {"rev-vdW-DF2": -2.81, "r²SCAN+rVV10": -3.28, "optB88-vdW": -2.85, "RPBE": -0.54, "range": "2.74 eV, 116% of their mean size (0.47 eV without RPBE)", "signs": "agree"}, "clean": {"rev-vdW-DF2": -3.15, "r²SCAN+rVV10": -3.49, "optB88-vdW": -3.11, "RPBE": -1.68}}, "rise_of_the_top_from_the_clean_face_eV": {"rev-vdW-DF2": 0.34, "r²SCAN+rVV10": 0.21, "optB88-vdW": 0.26, "RPBE": 1.14, "range": "0.93 eV, 191% of their mean size (0.13 eV without RPBE)", "signs": "agree"}, "entrance": "PET-MAD pressed the molecule through the layer onto the slab and lifted it off in several ways, and DFT relaxed only the highest point of the lowest one or two, with the height of its centre held and springs that keep its bonds from stretching far, which can raise it. A point whose layer then moved by over 0.8 Å is passed over, so the easiest way in may be lower. It lay 6.2 Å from the slab, and at -0.24 eV against the free molecule in rev-vdW-DF2. So no clear barrier over the gas was seen, but the potential may hide one further in. The layer moved by up to 0.7 Å in that relaxation, so a point further in may lie higher.", "rates": {"about": "By transition-state theory, at kT/h over the highest in free energy of the top and the two sides, with no tunnelling, diffusion or count of equivalent paths. Where two fragments meet, a constant is per site, and is to be multiplied by both coverages. The adsorbate's atoms vibrate harmonically on a rigid slab, with imaginary modes and those under 50 cm⁻¹ raised to that, which understates the entropy of what is loosely bound. They leave out the layer's own vibrations and the entropy of its arrangements. The products apart have no energy here, so no rise to them is counted.", "°C": [200, 300, 400], "forward": {"rev-vdW-DF2_zero_point_change_to_the_top_eV": -0.03, "rev-vdW-DF2_prefactor_over_the_top_at_300_°C_per_s": "1.5e+13", "log10_rate_constant_per_s": {"rev-vdW-DF2": [9.6, 10.3, 10.8], "r²SCAN+rVV10": [8.9, 9.7, 10.2], "optB88-vdW": [10.1, 10.7, 11.1], "RPBE": [10.3, 10.8, 11.2], "range": [1.4, 1.1, 1.0], "range_without_RPBE": [1.2, 1.0, 0.9]}}, "from_the_gas": {"about": "Of an ideal gas that is trapped at every collision, and then either leaves or takes this step, on 15 sites a nm². It assumes a free way to where the path begins, which may be a ready hole in the layer, so the real chance may be orders of magnitude lower.", "collisions_per_site_and_s_at_10_Pa": [5800.0, 5300.0, 4900.0], "log10_chance_per_collision_if_the_way_in_is_free": {"rev-vdW-DF2": [0.0, 0.0, 0.0], "r²SCAN+rVV10": [0.0, 0.0, 0.0], "optB88-vdW": [0.0, 0.0, 0.0], "RPBE": [-1.0, -1.8, -2.4], "range": [1.0, 1.8, 2.4], "range_without_RPBE": [0.0, 0.0, 0.0]}}}, "in_rev-vdW-DF2": {"apart": {"RhCl(CO)2*": "Rh to 1 Al and 2 Rh; C to 1 Rh (×2); Cl to 1 Al and 1 Rh; Rh to a spectator's H"}, "along_the_path": {"before": {"eV_against_the_top_on_the_structures_mesh": -0.19, "parting_Rh1–C4_Å": 1.98, "bonded": "Rh to 1 Al and 2 Rh; C to 1 Rh (×2); Cl to 1 Rh"}, "top": {"eV_against_the_top_on_the_structures_mesh": 0.0, "parting_Rh1–C4_Å": 2.35, "bonded": "Rh to 2 Al and 1 Rh; C to 1 Rh (×2); Cl to 1 Rh"}, "after": {"eV_against_the_top_on_the_structures_mesh": -0.27, "parting_Rh1–C4_Å": 3.29, "bonded": "Rh to 2 Al and 2 Rh; C to 1 Rh (×2); Cl to 1 Rh"}}, "at_the_top": {"bonds_to_the_slab_Å": {"Rh1–Al(s)": [2.29, 2.81], "Rh1–Rh(s)": [2.73], "C2–Rh(s)": [2.04], "C4–Rh(s)": [1.96], "Cl6–Rh(s)": [2.59]}, "own_bonds_Å": {"Rh1–C2": 1.94, "C2–O3": 1.18, "Rh1–C4": 2.35, "C4–O5": 1.17, "Rh1–Cl6": 2.41}, "bader_charge_e": -1.41, "bader_charges_e": {"Rh1": -0.3, "C2": 0.76, "O3": -1.1, "C4": 0.84, "O5": -1.11, "Cl6": -0.5}, "work_function_eV": {"the_layer_alone": 4.27, "with_it": 4.76}, "wavenumbers_cm-1": "88i 64 91 109 120 135 146 185 215 249 273 353 387 389 414 533 1789 1836", "to_the_nearest_spectators_Å": ["O3–H(l) 2.54", "Cl6–H(l) 2.66", "Rh1–H(l) 2.78"], "structure_Å": "Rh1 0.00 0.00 1.79; C2 -0.63 1.82 1.95; O3 -0.65 2.44 2.96; C4 -2.26 -0.61 1.87; O5 -2.52 -0.61 3.02; Cl6 0.65 -2.27 2.28; Al(s) 1.54 1.55 0.03; Al(s) -0.14 -0.90 -0.31; Rh(s) -1.06 1.72 -0.04; Rh(s) -2.72 -0.78 -0.03; Rh(s) 0.77 -3.28 -0.11; H(l) 0.55 4.47 3.90; H(l) 0.44 -4.35 3.90; H(l) 2.69 -0.36 2.41"}}, "doubts": ["Some of these results are doubtful; see the notes after them."], "notes_on_the_results": {"doubts": ["In rev-vdW-DF2 2 of 5 starts of RhCl(CO)2* on the clean face didn't stay as they were. The lowest of those became Rh(CO)2* + Cl*, 0.73 eV below the given state, which may be short-lived.", "On PET-MAD 31 of 112 starts of RhCl(CO)2* on the clean face broke up, so it may split as it lands. Its state is only the lowest that stayed whole."]}, "run_times": ["a search for a fragment's layers with the learned potential PET-MAD (168 atoms): 3,981 s on 16 vCPUs (AMD EPYC).", "anneals by molecular dynamics, and relaxations with a learned potential, and not DFT (103 atoms): 115 s on one shared H100.", "relaxations with a learned potential, and not DFT (103 atoms): 2 s on one shared H100.", "rev-vdW-DF2 relaxation of a slab in our DFT code, 5 runs (103 atoms): 120 to 215 s each on 16 vCPUs (AMD EPYC, Intel Xeon).", "rev-vdW-DF2 single point on a slab in our DFT code, with a search for lower electronic states, 3 runs (103 to 109 atoms): 24 to 285 s each on 16 vCPUs (AMD EPYC).", "a search for a fragment's poses with the learned potential PET-MAD (70 atoms): 886 s on 16 vCPUs (AMD EPYC).", "a search for a step's saddles with the learned potential PET-MAD, 2 runs (70 to 109 atoms): 1,008 to 1,870 s each on 16 vCPUs (AMD EPYC, Intel Xeon).", "a search for a fragment's poses among spectators with the learned potential PET-MAD (109 atoms): 1,316 s on 16 vCPUs (Intel Xeon).", "rev-vdW-DF2 search for a saddle and its ends in our DFT code, with the learned potential PET-MAD choosing the steps (109 atoms): 993 s on 16 vCPUs (Intel Xeon).", "r²SCAN+rVV10 single point on a slab in our DFT code, with a search for lower electronic states, 2 runs (103 to 109 atoms): 127 to 163 s each on 16 vCPUs (AMD EPYC).", "optB88-vdW single point on a slab in our DFT code, with a search for lower electronic states, 2 runs (103 to 109 atoms): 52 to 82 s each on 16 vCPUs (AMD EPYC, Intel Xeon).", "RPBE single point on a slab in our DFT code, with a search for lower electronic states, 2 runs (103 to 109 atoms): 44 to 57 s each on 16 vCPUs (AMD EPYC, Intel Xeon).", "rev-vdW-DF2 force constants of an adsorbate by finite differences in our DFT code (109 atoms): 418 s on 16 vCPUs (AMD EPYC)."]}